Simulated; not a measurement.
{"formula": "Ba3AlSe4Cl", "space_group": "Pnma", "property": "band gap", "method": {"name": "HSE06, without phonons or spin–orbit coupling, but for the values that name the coupling", "program": "dft", "known_error": "In our tests on 150 semiconductors to which it gave 1 to 4 eV, HSE06 missed the measured gap by 0.3 eV on average, and was up to about 1 eV too narrow in ionic ones."}, "notes": ["Coordinates of k are in the reciprocal axes of the conventional cell."], "structure": {"cell": {"a": 12.671, "b": 9.872, "c": 8.732}, "sites": [["Ba", "4c", 0.0107, 0.25, 0.085], ["Ba", "8d", 0.1699, 0.0203, 0.5814], ["Al", "4c", 0.392, 0.25, 0.8132], ["Se", "4c", 0.2089, 0.25, 0.8654], ["Se", "4c", 0.4933, 0.25, 0.0399], ["Se", "8d", 0.0744, 0.5451, 0.1888], ["Cl", "4c", 0.2702, 0.25, 0.3386]], "relaxed_in": "r²SCAN+rVV10", "starting_structure": "a measured one from the Crystallography Open Database"}, "values": {"band_gap_eV": 3.78, "gap_type": "indirect", "valence_top_at": "zone-boundary point k = (0.5, 0, 0.5)", "conduction_bottom_at": "Γ", "least_direct_gap_eV": 3.91, "least_direct_gap_at": "Γ", "band_gap_with_spin_orbit_eV": 3.77}, "ground_state": {"method": "r²SCAN+rVV10", "program": "dft", "energy_above_hull_meV_per_atom": 0, "band_gap_eV": 3.26, "magnetic_order": "none"}, "notes_on_the_results": {"notes": ["The gap with spin–orbit coupling is HSE06's, less the 0.01 eV that the coupling takes from the gap in r²SCAN on this structure."]}, "run_times": {"this_property": ["HSE06 single point with band energies (36 atoms, 4 k-points, bands at 5 k-points): 29 s on 32 vCPUs (AMD EPYC).", "r²SCAN single point (36 atoms, 12 k-points): 36 s on 4 vCPUs (Intel Xeon).", "r²SCAN single point (36 atoms, 36 k-points): 18 s on 16 vCPUs (Intel Xeon).", "r²SCAN single point with band energies, 3 runs (36 atoms, 12 k-points): from 16 s (bands at 17 k-points) to 34 s (bands at 48 k-points) on 16 vCPUs (AMD EPYC), summing to 73 s.", "r²SCAN+SOC single point with band energies (36 atoms, 12 k-points, with a search for the band edges over many further k-points): 59 s on 16 vCPUs (AMD EPYC).", "Together these used 58 vCPU-minutes.", "Of these, the runs added for a study of the band edges with spin–orbit coupling (methods run: r²SCAN, r²SCAN+SOC) used 42 vCPU-minutes.", "A calculation may also rest on runs that weren't added for it."]}}